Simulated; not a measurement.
{"formula": "KNi2(SeO4)2(OH)·H2O", "space_group": "Cm", "property": "magnetic ordering temperature, exchange couplings and magnons", "method": {"name": "r²SCAN+U (U = 2.4 eV on Ni) fit to collinear orders' energies, with a classical Monte Carlo", "program": "The DFT code and UppASD 6.0.2", "known_error": "On oxides and fluorides with a U it was mostly too low, and came within a quarter of the measured ordering temperature for 7 of 9 in our first test but only 1 of 11 in a second, where it gave 0.1 to 2 times the measured one, and it was far too high for a ferromagnetic iodide."}, "notes": ["These values belong to the calculated collinear order, which may well not be the real one, and another order would have others.", "The couplings are from the energies of collinear orders, with the relaxed crystal held. 15 runs were made, in cells of up to 36 atoms. The k-meshes have 24 to 48 points.", "The model leaves out anisotropy, which can hold a collinear order against a small gain.", "The Curie–Weiss temperature is much rougher than an ordering temperature, and can have the wrong sign where couplings compete.", "A coupling's neighbours are the number of such pairs that an atom of its first site has, on average.", "With the same couplings, quantum spins S would have mean-field and Curie–Weiss temperatures (S + 1)/S times as large as these classical ones.", "With a U the couplings and magnons may still be too strong. Classical spins order too low, which can hide that in the temperature.", "The remaining notes are on the crystal's structure and ground state.", "In our tests on oxides of divalent Mn or Ni, the gap in r²SCAN with a U was mostly too narrow, by up to 1.8 eV.", "r²SCAN+U can choose the wrong magnetic order, or give one to a crystal that really has none."], "caution": "Some of these results are doubtful; see the notes after them.", "structure": {"cell": {"a": 9.002, "b": 6.368, "c": 7.7, "beta": 113.54}, "sites": [["K", "2a", 0.0001, 0, 0.0002], ["Ni", "4b", 0.2477, 0.2463, 0.5032], ["H", "2a", 0.1809, 0, 0.7145], ["H", "2a", 0.8142, 0, 0.2813], ["H", "2a", 0.9764, 0, 0.4847], ["Se", "2a", 0.4202, 0, 0.2211], ["Se", "2a", 0.5787, 0, 0.7808], ["O", "2a", 0.1494, 0, 0.5787], ["O", "2a", 0.302, 0, 0.9985], ["O", "2a", 0.3063, 0, 0.3501], ["O", "2a", 0.6932, 0, 0.6522], ["O", "2a", 0.6975, 0, 0.0037], ["O", "2a", 0.847, 0, 0.418], ["O", "4b", 0.0329, 0.2862, 0.2755], ["O", "4b", 0.4666, 0.2141, 0.7262]], "relaxed_in": "r²SCAN+U (U = 2.4 eV on Ni)", "starting_structure": "a calculated one from the Materials Project"}, "values": {"neel_temperature_K": null, "mean_field_temperature_K": null, "curie_weiss_temperature_K": -5.2, "model_keeps_the_order": false, "magnon_bandwidth_meV": null, "mean_spins_with_what_they_induce_μB": {"Ni": 2.0}, "chief_couplings": [{"pair": "Ni–Ni", "distance_Å": 3.14, "neighbours": 1, "spins": "opposed", "J_meV": 0.6}, {"pair": "Ni–Ni", "distance_Å": 3.23, "neighbours": 1, "spins": "opposed", "J_meV": -0.45}, {"pair": "Ni–Ni", "distance_Å": 4.5, "neighbours": 2, "spins": "parallel", "J_meV": 0.02}, {"pair": "Ni–Ni", "distance_Å": 5.51, "neighbours": 2, "spins": "opposed", "J_meV": -0.71}, {"pair": "Ni–Ni", "distance_Å": 5.51, "neighbours": 2, "spins": "opposed", "J_meV": 0.02}, {"pair": "Ni–Ni", "distance_Å": 6.37, "neighbours": 2, "spins": "parallel", "J_meV": -0.06}, {"pair": "Ni–Ni", "distance_Å": 7.2, "neighbours": 2, "spins": "opposed", "J_meV": -0.01}]}, "ground_state": {"method": "r²SCAN+U", "program": "dft", "energy_above_hull_meV_per_atom": 0, "magnetic_order": "antiferromagnetic"}, "notes_on_the_results": {"notes": ["They are fitted to E = −Σ J e·e over pairs of unit vectors, so a positive J favours parallel spins. There are 7 couplings, out to 7.2 Å, which take in those of longer bonds. The fit misses the energies by 0.01 meV per spin, where those energies span 1.6 meV per spin. One of the orders lies 0.12 meV per spin below the calculated order.", "All of one atom's couplings add up to: Ni +1.16 meV. In such a sum each counts as positive where it favours this order. In the model, parallel spins lie 1.3 meV per spin above this order, with the structure held.", "Cooled in UppASD, the model ends in a spiral or canted state, 0.38 meV per spin below this order. That gain is 39.7% of the cooled state's energy. In that state the Ni–Ni pairs at 3.14 Å that are opposed in this order have a mean cosine of +0.58, and the Ni–Ni pairs at 5.51 Å that are opposed in this order have a mean cosine of 0.00.", "In a classical Monte Carlo (UppASD) the cooled state orders at 2.1 K, against 7.4 K in mean field. Since that state isn't the collinear order that was calculated, neither of its temperatures is given as a value. In one direction its order has next to no stiffness, since its layers or chains are hardly coupled or since couplings cancel, and a lone layer or chain of such spins never quite orders. So the Monte Carlo's figure is only an estimate: the temperature at which the order spreads across the finite sample that was simulated, or across one of its layers. Whether and where the real crystal orders would depend on its anisotropy and on quantum fluctuations, which are left out."]}, "run_times": {"this_property": ["r²SCAN+U single point, 14 runs (spin-polarised): from 14 s to 38 s (both of those: 36 atoms, 24 k-points) on 16 vCPUs, summing to 6.0 min.", "r²SCAN+U single point (18 atoms, 48 k-points, spin-polarised): 37 s on 4 vCPUs (Intel Xeon).", "UppASD, classical Heisenberg Monte Carlo temperature scan with the model's ground state (4 spins and 24 couplings per cell, supercells of some thousands of spins): 35 s on 16 vCPUs (AMD EPYC).", "Together these used 1.8 vCPU-hours."]}}